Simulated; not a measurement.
{"formula": "BiSc2TaO8", "space_group": "Cmmm", "property": "large polarons", "method": {"name": "r²SCAN, by Fröhlich's model and Feynman's solution of it, from the band masses, the Born charges and the vibrations at Γ", "program": "dft", "known_error": "In our tests on six simple semiconductors and halides, the electrons' coupling lay within 20% of the value that follows from measurements in five (listed by Devreese, arXiv:cond-mat/0004497) and was half of it in CuCl (whose measured phonon we took from memory), and holes, edges of d or f bands and compounds of Pb, Bi or Po weren't tested."}, "notes": ["Spin–orbit coupling is left out. Where an edge is made of the levels of Bi or Ta, other than s levels, it can change that carrier's mass severalfold, and the other values change with the mass.", "Masses are in electron masses, at the polar phonons' energy from each band edge, and α is the Fröhlich coupling. The model leaves out short-range forces, which can trap a carrier whatever its α.", "Here k is in the reciprocal vectors of the cell that is given."], "caution": "Some of these results are doubtful; see the notes after them.", "structure": {"cell": {"a": 6.67, "b": 6.898, "c": 6.452}, "sites": [["Bi", "2a", 0, 0, 0], ["Sc", "4l", 0, 0.5, 0.2584], ["Ta", "2d", 0, 0, 0.5], ["O", "4g", 0.3051, 0, 0], ["O", "4h", 0.2951, 0, 0.5], ["O", "8n", 0, 0.1911, 0.2641]], "relaxed_in": "r²SCAN", "starting_structure": "a calculated one from the Alexandria database"}, "values": {"electron_frohlich_coupling": 1.58, "electron_polaron_binding_meV": 112, "electron_polaron_mass_m_e": 0.59, "hole_frohlich_coupling": 3.05, "hole_polaron_binding_meV": 225, "hole_polaron_mass_m_e": 3.6, "mean_longitudinal_polar_phonon_meV": 71}, "ground_state": {"method": "r²SCAN", "program": "dft", "energy_above_hull_meV_per_atom": 59, "magnetic_order": "none"}, "notes_on_the_results": {"notes": ["ε∞ is 5.31 and ε₀ is 28.7, and 1/ε∞ − 1/ε₀, as a mean over directions, is 0.155. The longitudinal polar modes that screen most lie between 44 and 91 meV.", "Electrons, at Γ: the conductivity mass is 0.43, and α uses ⟨√m⟩² = 0.48. Summed over the polar modes, α is 1.58, and with a mean phonon of 70 meV the length √(ħ/2mω) is 10.7 Å. The polaron is bound by 112 meV, and its mass is 0.59. With the band's anisotropy, the coupling is taken to add to the polaron's mass as α = 1.73 would in a round band. By direction and band, the masses run from about 0.31 to 1.5 or more, so one mass stands for them only roughly. Another valley at the zone-boundary point k = (0, 1, 0), 0.13 eV further from the gap, is left out.", "Holes, at Γ: the conductivity mass is 1.9, and α uses ⟨√m⟩² = 1.9. Summed over the polar modes, α is 3.05, and with a mean phonon of 71 meV the length √(ħ/2mω) is 5.3 Å. The polaron is bound by 225 meV, and its mass is 3.6. So heavy a carrier, with so short a length, may really be a small polaron, which this model doesn't describe.", "With so narrow a calculated gap, ε∞ and a light band's mass can be far off, and the polarons' values with them.", "The remaining notes are on the crystal's structure and ground state.", "At its size, the gap in r²SCAN is typically 20 to 40% too narrow, by our tests, and can be under half the real one."]}, "run_times": {"this_property": ["r²SCAN DFPT Γ-point phonons, permittivity and Born charges with their ground state (12 atoms, 150 k-points, further k-points of its own for the field's response): 61 s on 16 vCPUs (Intel Xeon).", "r²SCAN single point with band energies, 4 runs (12 atoms, 150 k-points): from 11 s (bands at 24 k-points) to 23 s (bands at 18 k-points) on 4 vCPUs (Intel Xeon), summing to 62 s.", "Together these used 20 vCPU-minutes."]}}